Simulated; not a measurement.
{"molecule": "Se(OEt)2", "what": "The cross section and rate for the ionisation of diethoxoselenium by electrons, with its polarisability, in the gas", "formula": "C4H10O2Se", "ligands": {"OEt": "ethoxo"}, "about": "Each species is calculated as one molecule in vacuum, in its lowest form found. Molecules are chosen to fill series, and some have never been made.", "series": ["The ions of M(OEt)2, in the gas", "The ions of Se(OEt)X, in the gas", "The ions of SeX2, in the gas", "The ions of SeH₂₋ₙ(OEt)ₙ, in the gas", "The ions of SeCl₂₋ₙ(OEt)ₙ, in the gas", "The ions of Se(OH)₂₋ₙ(OEt)ₙ, in the gas"], "method": {"structure": "The lowest form found of the neutral, a singlet, from starts that the learned potential OrbMol-v2 proposed. It was relaxed in ωB97X-D3(BJ), in PySCF.", "cross_section": "The binary-encounter-Bethe (BEB) model of Kim and Rudd (Phys. Rev. A 50, 3954), a formula with no fitted constant, on the binding and kinetic energies of Hartree–Fock orbitals from PySCF 2.15.1. Those are in def2-TZVP. The level with the largest share (95%) of the orbital that ωB97X-D3(BJ)'s ion lacks is moved to ωB97M-V's vertical ionisation energy, as is any that lies above that, and the others keep Hartree–Fock's energies, which are often too deep. The rates depend strongly on those levels, so they're rougher than the peak. It's the total over all the ions that a collision gives, but leaves out excitation followed by autoionisation. Orbitals of like energies are listed together. Atoms beyond Ne have that basis uncontracted, and SBKJC core potentials, after Huo and Kim (Chem. Phys. Lett. 319, 576). Ionisation from those cores is left out.", "on_G₀W₀'s_levels": "The same sum, on ωB97X-D3(BJ)'s orbitals in that basis, with their binding energies from PySCF's G₀W₀ (density-fitted, by analytic continuation), and with no level moved. Each estimates a band of the photoelectron spectrum, without spin–orbit coupling, though beyond about 20 eV a real band often breaks up into satellites. Levels that DFT puts deeper than 40 eV only keep DFT's energies, and are marked so. A level's make-up is Löwdin's, in the free atoms' orbitals.", "dipole_and_polarisability": "ωB97M-V without its VV10 term, in PySCF, with all electrons in x2c-TZVPPall and diffuse functions. The polarisability is the electronic part alone, from the dipole in small static fields."}, "checks_against_measurements": ["On 13 measured peak cross sections of main-group molecules (etchants, CO2 and halides of Si, Ga, Ge and Sn), BEB on Hartree–Fock's levels is off by a mean of 1.54 Å² (20.6%), and it misses the limits that were set beforehand (20% in values, 50% in their differences, and 85% of those with the right sign). Its mean signed error is -9.8%, and its largest is 3.71 Å². Its differences between related molecules are 38% off, and 10 of the 11 that are clearly not zero have the right sign. On those 13, BEB on G₀W₀'s levels is off by 22.7%, and misses the limits too. On 7 more (alcohols, oxides of nitrogen and C2H2), which are too few to judge, the two are off by 12.5% and 20.6%, or 16.1% and 19.5% with a rough value for SiMe4.", "The rates, and the cross sections away from the peak, aren't checked.", "On 240 measured photoelectron bands up to 20 eV, of 50 small closed-shell molecules with no metal (matched in order), G₀W₀ is off by a mean of 0.24 eV (1.6%) and at most 1.0 eV, which passes the limit of 3% that was set beforehand. On 58 measured first bands of closed shells, many with heavy atoms, G₀W₀ is off by a mean of 0.15 eV (1.3%) and at most 0.5 eV, which passes the limit of 3% that was set beforehand. Radicals' aren't checked.", "On 16 measured polarisabilities (of hydrides, halides, three metallocenes and OsO4), ωB97M-V is off by a mean of 0.31 Å³ (3.6%), which passes the limit of 6% that was set beforehand, as do its trends. It had no case like this one, so this counts as unchecked."], "vertical_ionisation_energy_eV": {"ωB97M-V": 8.48, "PBE0-D3(BJ)": 8.35, "r²SCAN-D4": 8.25, "B2GP-PLYP-D3(BJ)": 8.39, "CCSD(T)": 8.5}, "Hartree–Fock_orbitals_[binding_eV,kinetic_eV,electrons]": [[9.0, 25.1, 2, "moved to the ionisation energy"], [11.9, 49.2, 2], [12.2, 52.5, 2], [13.0, 36.5, 2], [13.2, 41.5, 2], [14.2, 34.9, 4], [14.7, 33.7, 4], [15.8, 41.3, 2], [16.2, 36.6, 2], [16.3, 42.2, 2], [17.4, 31.9, 2], [18.1, 32.4, 2], [18.3, 39.1, 2], [22.2, 38.2, 2], [22.9, 38.4, 2], [24.2, 32.5, 2], [27.5, 39.4, 2], [28.0, 35.3, 2], [36.5, 70.2, 2], [37.5, 63.0, 2], [306.2, 436.0, 8], [560.0, 794.5, 4]], "BEB_cross_section_Å²": {"10 eV": 0.35, "12 eV": 0.8, "15 eV": 2.06, "20 eV": 5.47, "30 eV": 10.9, "50 eV": 15.8, "70 eV": 17.0, "100 eV": 16.8, "200 eV": 13.6, "500 eV": 8.05, "1000 eV": 4.9}, "its_peak": {"eV": 78, "Å²": 17.1}, "BEB_rate_coefficient_for_Maxwellian_electrons_m³_per_s": {"kT = 2 eV": {"value": 4.7e-16, "with_the_methods'_highest_and_lowest_ionisation_energies": [4.7e-16, 5.4e-16]}, "kT = 3 eV": {"value": 3.3e-15, "with_the_methods'_highest_and_lowest_ionisation_energies": [3.3e-15, 3.6e-15]}, "kT = 5 eV": {"value": 2.1e-14, "with_the_methods'_highest_and_lowest_ionisation_energies": [2.1e-14, 2.2e-14]}, "kT = 10 eV": {"value": 1.1e-13, "with_the_methods'_highest_and_lowest_ionisation_energies": [1.1e-13, 1.1e-13]}}, "on_G₀W₀'s_levels": {"G₀W₀_levels_[binding_eV,kinetic_eV,electrons,make-up]": [[8.6, 27.8, 2, "83% Se 4p"], [10.7, 55.8, 4, "68% O 2p"], [12.1, 41.8, 4, "36% C 2p, 29% O 2p"], [13.3, 35.2, 4, "45% C 2p, 33% H 1s"], [13.8, 33.0, 4, "48% C 2p, 32% H 1s"], [14.3, 45.3, 2, "45% C 2p, 39% O 2p"], [14.8, 40.8, 2, "43% C 2p, 36% O 2p"], [15.2, 32.9, 2, "39% C 2p"], [16.1, 29.5, 2, "58% C 2p, 24% H 1s"], [16.5, 30.0, 2, "48% C 2p, 23% O 2p"], [16.8, 40.1, 2, "42% O 2p, 32% C 2p"], [19.8, 39.7, 2, "29% H 1s, 25% C 2s"], [20.5, 39.7, 2, "32% C 2s, 30% H 1s"], [21.7, 34.9, 2, "37% Se 4s"], [24.2, 40.8, 2, "51% C 2s, 25% H 1s"], [24.6, 34.9, 2, "45% C 2s"], [30.8, 70.3, 2, "67% O 2s"], [31.7, 61.2, 2, "60% O 2s"], [280.2, 435.5, 8, "99% C 1s", "DFT's"], [523.5, 793.9, 4, "100% O 1s", "DFT's"]], "BEB_cross_section_Å²": {"10 eV": 0.299, "12 eV": 0.914, "15 eV": 2.7, "20 eV": 6.81, "30 eV": 13.0, "50 eV": 18.2, "70 eV": 19.3, "100 eV": 18.9, "200 eV": 15.1, "500 eV": 8.91, "1000 eV": 5.41}, "its_peak": {"eV": 76, "Å²": 19.4}, "BEB_rate_coefficient_for_Maxwellian_electrons_m³_per_s": {"kT = 2 eV": 5.4e-16, "kT = 3 eV": 4e-15, "kT = 5 eV": 2.5e-14, "kT = 10 eV": 1.3e-13}, "agreement": "Its first level, at 8.58 eV, is 1% above ωB97M-V's vertical ionisation energy. Its peak is 13% above that on Hartree–Fock's levels, and its rate at kT = 3 eV is 20% above theirs."}, "in_ωB97M-V": {"dipole_moment_D": 0.77, "mean_polarisability_Å³": 13.4}, "atoms_in_ωB97X-D3(BJ)_Å": "Se 0.000 0.000 0.000; C 0.495 3.759 -1.409; C 0.833 2.298 -1.185; O -0.206 1.720 -0.376; H -0.471 3.860 -1.926; H 0.433 4.296 -0.450; H 1.272 4.237 -2.027; H 1.803 2.185 -0.670; H 0.893 1.754 -2.142; C -2.055 -1.344 -3.214; C -1.858 -0.718 -1.848; O -0.449 -0.710 -1.561; H -1.528 -0.764 -3.987; H -3.126 -1.369 -3.468; H -1.668 -2.374 -3.231; H -2.387 -1.289 -1.064; H -2.239 0.317 -1.827", "run_times": ["ωB97X-D3(BJ) relaxations of a neutral species, with its vibrations, and its single points in four functionals and with spin–orbit coupling, and its ions at that structure, its Hartree–Fock orbitals and its dipole in small fields, in PySCF (17 atoms): 586 s on 8 vCPUs (AMD EPYC).", "ωB97X-D3(BJ) single points of a neutral and its cation, with the neutral's Hartree–Fock orbitals and G0W0 levels, in PySCF (17 atoms): 79 s on 8 vCPUs (AMD EPYC)."]}